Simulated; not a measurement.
{"material": "HfH₂ on α-Ga₂O₃(0001)", "family": "contacts to zinc oxide and gallium oxide", "design": {"semiconductor": "alpha-Ga2O3", "face": "(0001)", "contact": "HfH2"}, "name": "HfH₂ on α-Ga₂O₃(0001)", "semiconductor": "alpha-Ga2O3", "semiconductor_face": "(0001)", "contact": "HfH2", "contact_structure": "relaxed from COD 2310961", "contact_space_group": "I4/mmm", "spin": "none, so any magnetic order is left out", "terminating_element": null, "segregated_element": null, "method": "Periodic cells of alternating semiconductor and contact, each with two interfaces and its own orientation of the contact, which takes the strain. The learned potential PET-MAD chose each cell's endings and arrangement. Our DFT code then relaxed all but the semiconductor's middle in r²SCAN (PAW, 480 eV). A barrier joins r²SCAN's Fermi level to the bulk's HSE06 band edges through the electrostatic potential in that middle, with spin–orbit coupling in the valence edge. It and the interface energy are means of the cell's two interfaces. The interface energy is against the bulk semiconductor and the strained contact, whose strain energy is the learned potential's, at the chemical potentials given, which are in the middle of any range that is left free, and against the pure element for any added atoms. That with no reservoir has each cell at the potentials that favour it least, of those that the two crystals allow. A relaxation has settled once its forces are under 0.12 eV/Å and the next step promises under 0.03 eV, or once they are under 0.35 eV/Å and two steps have gained under 0.03 eV.", "check_against_measurements": {"summary": "This method failed its comparison with measurements on such contacts. Against published electron barriers of 28 contacts on ZnO and β-Ga₂O₃, it was 0.57 eV off (root mean square), and 0.28 eV too low on average. The difference between two contacts was 0.75 eV off, which is worse than the 0.25 eV of predicting none, as it makes barriers vary with the metal far more than measured ones do. Compounds and interface energies are unchecked. That comparison came before the search was made to favour stoichiometric faces, and a rerun of most of its cases was still worse than predicting none. The calculated gaps of ZnO and β-Ga₂O₃ are only 2.50 and 4.19 eV, against a measured 3.35 (as quoted in Allen's thesis, University of Canterbury, 2008) and 4.88 (as quoted by Mock et al., Physical Review B 96, 245205, 2017), so hole barriers are probably too low. So these values are this method's, and aren't known to be a real contact's.", "properties": {}}, "notes": ["every interface is clean and at 0 K; the search lets the outer 3 to 4 Å of each crystal mix, which for a reactive metal can take up most or all of the contact, as that may be only 11 Å thick", "the search is short and can miss the lowest arrangement, and the barriers have no image lowering or band bending", "the k-mesh is shifted to leave out the zone's centre, so states at a band's very edge aren't sampled; a negative barrier means that the Fermi level lies in the band, and its size is rough", "VASP supplied the band edges' small steps from the k-mesh to the true extrema, and the spin–orbit shift", "in choosing the cells, any more or less O than a stoichiometric face has was priced at whichever end of the semiconductor's range of chemical potentials favours it least"], "caution": "Some of these results are doubtful; see the notes after them.", "electron_barrier_eV": 0.14, "hole_barrier_eV": 4.49, "hse06_band_gap_eV": 4.62, "interface_energy_J_per_m2": -4.09, "interface_energy_with_no_reservoir_J_per_m2": -0.29, "values_are": "means over the cells", "cells_without_a_result": 0, "barrier_standard_error_eV": 0.53, "barrier_standard_error_is": "from the difference between a cell's two interfaces", "chemical_potentials_against_the_elements_eV": {"Ga": -2.59, "O": -1.72, "Hf": -0.8, "H": -0.4}, "cells": [{"contact_face": "(110)", "contact_strains_percent": [1.7, 0.2], "area_angstrom2": 43.0, "formula": "H40Ga38Hf24O67", "electron_barrier_eV": 0.14, "hole_barrier_eV": 4.49, "interface_energy_J_per_m2": -4.09, "rough_electron_barriers_at_the_semiconductors_upper_and_lower_faces_from_the_field_in_its_middle_eV": [0.66, -0.39], "k_mesh": [6, 4, 1], "largest_force_eV_per_angstrom": 0.109, "relaxation_settled": true, "thickest_mixed_layer_angstrom": 1.4, "contact_atoms": 64, "contact_atoms_over_3.6_angstrom_from_the_semiconductors": 35, "structure_from_the_learned_potential": {"lattice_angstrom": [[4.984, 0.0, 0.0], [0.0, 8.633, 0.0], [-0.075, 2.356, 37.643]], "species": ["Hf", "Hf", "Hf", "Hf", "H", "H", "H", "H", "H", "H", "H", "H", "Hf", "Hf", "Hf", "O", "O", "O", "O", "Hf", "O", "O", "Ga", "Ga", "Ga", "O", "O", "O", "O", "O", "O", "Ga", "Ga", "Ga", "Ga", "O", "O", "O", "O", "O", "O", "Ga", "Ga", "Ga", "Ga", "O", "O", "O", "O", "O", "O", "Ga", "Ga", "Ga", "Ga", "O", "O", "O", "O", "O", "O", "Ga", "Ga", "Ga", "Ga", "O", "O", "O", "O", "O", "O", "Ga", "Ga", "Ga", "Ga", "O", "O", "O", "O", "O", "O", "Ga", "Ga", "Ga", "Ga", "O", "O", "O", "O", "O", "O", "Ga", "Ga", "Ga", "Ga", "O", "O", "O", "O", "O", "O", "Ga", "Ga", "Ga", "Ga", "O", "O", "O", "O", "O", "O", "Ga", "Ga", "Ga", "O", "O", "O", "O", "O", "O", "Hf", "Hf", "Hf", "Hf", "H", "O", "H", "H", "H", "H", "H", "H", "H", "Hf", "Hf", "Hf", "Hf", "H", "H", "H", "H", "H", "H", "H", "H", "Hf", "Hf", "Hf", "Hf", "H", "H", "H", "H", "H", "H", "H", "H", "Hf", "Hf", "Hf", "Hf", "H", "H", "H", "H", "H", "H", "H", "H"], "cartesian_positions_angstrom": [[4.804, 6.414, -15.164], [4.765, 1.94, -15.166], [2.31, 8.508, -15.13], [2.266, 4.11, -15.126], [3.49, 5.317, -14.072], [1.005, 0.927, -14.055], [1.052, 5.326, -14.008], [3.586, 7.43, -13.93], [3.44, 2.975, -13.913], [3.619, 0.909, -13.896], [1.056, 7.504, -13.872], [1.084, 2.992, -13.841], [4.687, 4.199, -13.005], [2.351, 6.356, -12.617], [-0.013, 0.008, -12.447], [1.28, 1.254, -11.654], [1.209, 4.664, -11.622], [3.721, 5.361, -11.534], [3.341, 7.954, -11.494], [2.231, 2.905, -11.455], [4.206, 2.751, -11.386], [0.948, 7.193, -11.329], [0.098, 5.81, -10.288], [2.556, 7.527, -9.776], [4.866, 2.778, -9.552], [1.746, 3.058, -9.455], [1.639, 5.903, -9.107], [4.248, 7.073, -9.008], [4.266, 4.467, -9.028], [4.023, 1.323, -8.957], [1.692, 0.228, -8.919], [2.48, 4.422, -8.186], [0.051, 8.616, -8.077], [2.556, 1.369, -7.603], [4.959, 5.787, -7.479], [3.244, 3.016, -6.894], [0.976, 4.311, -6.854], [0.801, 1.371, -6.78], [3.227, 5.637, -6.765], [3.504, 8.598, -6.722], [0.773, 7.314, -6.727], [-0.003, 2.877, -5.918], [2.493, 7.198, -5.861], [4.978, 0.008, -5.266], [2.492, 4.307, -5.312], [1.735, 8.512, -4.509], [4.216, 1.586, -4.531], [1.522, 2.877, -4.536], [4.241, 4.194, -4.564], [1.724, 5.871, -4.529], [4.005, 7.184, -4.502], [2.492, 1.439, -3.657], [0.0, 5.755, -3.657], [0.0, 2.878, -3.064], [2.492, 7.194, -3.064], [0.757, 4.445, -2.24], [3.249, 2.75, -2.24], [0.979, 1.439, -2.24], [3.249, 0.128, -2.24], [0.757, 7.066, -2.24], [3.471, 5.755, -2.24], [2.492, 4.316, -1.417], [0.0, 0.0, -1.417], [2.492, 1.439, -0.823], [0.0, 5.755, -0.823], [4.228, 1.311, 0.0], [1.736, 3.006, 0.0], [4.005, 4.316, 0.0], [1.736, 5.627, 0.0], [4.228, 7.322, 0.0], [1.513, 8.633, 0.0], [0.0, 2.878, 0.823], [2.492, 7.194, 0.823], [2.492, 4.316, 1.417], [4.984, 8.633, 1.417], [3.249, 5.884, 2.24], [0.757, 4.188, 2.24], [3.471, 2.878, 2.24], [0.757, 1.567, 2.24], [3.249, 8.505, 2.24], [0.979, 7.194, 2.24], [0.0, 5.755, 3.064], [2.492, 1.439, 3.064], [0.0, 2.878, 3.657], [2.492, 7.194, 3.657], [1.742, 2.765, 4.527], [4.238, 4.426, 4.54], [1.514, 5.755, 4.513], [4.217, 7.048, 4.49], [1.73, 0.132, 4.49], [4.009, 1.447, 4.507], [2.498, 4.342, 5.327], [4.973, 8.607, 5.26], [0.004, 5.766, 5.907], [2.491, 1.424, 5.867], [0.79, 7.305, 6.725], [0.763, 1.364, 6.724], [3.472, 0.021, 6.73], [0.977, 4.314, 6.818], [3.285, 5.608, 6.804], [3.207, 2.994, 6.842], [4.965, 2.886, 7.455], [2.509, 7.173, 7.712], [4.995, 0.046, 8.013], [2.523, 4.276, 8.218], [1.65, 8.516, 8.863], [4.018, 7.386, 8.979], [1.83, 5.789, 9.019], [4.275, 1.659, 9.029], [4.293, 4.33, 9.173], [1.638, 2.839, 9.278], [0.099, 6.029, 9.5], [2.554, 1.214, 9.608], [4.99, 2.954, 10.347], [0.724, 7.129, 11.062], [2.936, 0.613, 11.424], [0.534, 1.443, 11.582], [3.496, 3.183, 11.614], [0.881, 4.282, 11.7], [3.654, 6.182, 12.074], [4.559, 8.34, 12.184], [1.74, 6.06, 12.381], [2.111, 2.144, 12.637], [4.311, 4.352, 13.09], [2.344, 4.305, 13.396], [0.971, 7.558, 13.628], [3.431, 1.088, 13.893], [0.775, 3.223, 14.06], [3.523, 7.653, 14.054], [0.994, 1.182, 14.149], [0.78, 5.322, 14.136], [3.372, 3.104, 14.279], [3.392, 5.553, 14.388], [2.239, 8.675, 15.187], [4.675, 2.127, 15.314], [4.74, 6.627, 15.304], [2.114, 4.338, 15.368], [3.432, 3.276, 16.531], [0.923, 5.471, 16.528], [3.457, 7.624, 16.48], [1.004, 1.092, 16.492], [0.901, 3.238, 16.54], [3.455, 5.458, 16.512], [1.031, 7.647, 16.468], [3.424, 1.082, 16.508], [2.208, 2.183, 17.708], [4.681, 4.37, 17.703], [2.219, 6.544, 17.691], [4.726, 8.673, 17.695], [3.467, 1.118, 18.893], [0.965, 3.286, 18.887], [3.454, 5.455, 18.899], [0.978, 7.604, 18.911], [0.979, 1.114, 18.903], [3.448, 3.28, 18.897], [0.958, 5.453, 18.893], [3.469, 7.606, 18.903], [2.229, 8.676, 20.104], [4.713, 2.207, 20.073], [2.204, 4.369, 20.08], [4.703, 6.533, 20.107], [3.456, 7.611, 21.318], [1.007, 1.16, 21.281], [3.448, 3.278, 21.266], [0.95, 5.42, 21.291], [0.981, 7.611, 21.306], [3.461, 1.149, 21.285], [0.98, 3.274, 21.274], [3.443, 5.432, 21.285]]}, "structure_relaxed_in_r2scan": {"lattice_angstrom": [[4.984, 0.0, 0.0], [0.0, 8.633, 0.0], [-0.017, 2.364, 37.635]], "species": ["Hf", "Hf", "Hf", "Hf", "H", "H", "H", "H", "H", "H", "H", "H", "Hf", "Hf", "Hf", "O", "O", "O", "O", "Hf", "O", "O", "Ga", "Ga", "Ga", "O", "O", "O", "O", "O", "O", "Ga", "Ga", "Ga", "Ga", "O", "O", "O", "O", "O", "O", "Ga", "Ga", "Ga", "Ga", "O", "O", "O", "O", "O", "O", "Ga", "Ga", "Ga", "Ga", "O", "O", "O", "O", "O", "O", "Ga", "Ga", "Ga", "Ga", "O", "O", "O", "O", "O", "O", "Ga", "Ga", "Ga", "Ga", "O", "O", "O", "O", "O", "O", "Ga", "Ga", "Ga", "Ga", "O", "O", "O", "O", "O", "O", "Ga", "Ga", "Ga", "Ga", "O", "O", "O", "O", "O", "O", "Ga", "Ga", "Ga", "Ga", "O", "O", "O", "O", "O", "O", "Ga", "Ga", "Ga", "O", "O", "O", "O", "O", "O", "Hf", "Hf", "Hf", "Hf", "H", "O", "H", "H", "H", "H", "H", "H", "H", "Hf", "Hf", "Hf", "Hf", "H", "H", "H", "H", "H", "H", "H", "H", "Hf", "Hf", "Hf", "Hf", "H", "H", "H", "H", "H", "H", "H", "H", "Hf", "Hf", "Hf", "Hf", "H", "H", "H", "H", "H", "H", "H", "H"], "cartesian_positions_angstrom": [[4.771, 6.399, -15.16], [4.743, 1.911, -15.17], [2.296, 8.521, -15.125], [2.24, 4.086, -15.127], [3.479, 5.289, -14.085], [1.029, 0.954, -14.042], [1.031, 5.294, -14.011], [3.536, 7.423, -13.972], [3.473, 2.959, -13.975], [3.638, 0.907, -13.859], [1.084, 7.495, -13.853], [0.99, 2.996, -13.9], [4.65, 4.204, -12.99], [2.362, 6.325, -12.677], [0.071, 0.012, -12.496], [1.358, 1.307, -11.702], [1.118, 4.693, -11.58], [3.618, 5.291, -11.421], [3.448, 7.917, -11.52], [2.24, 2.99, -11.443], [4.203, 2.724, -11.344], [1.065, 7.23, -11.228], [0.061, 5.861, -10.319], [2.516, 7.566, -9.874], [4.869, 2.805, -9.567], [1.751, 3.053, -9.395], [1.552, 5.907, -9.003], [4.194, 7.093, -8.998], [4.255, 4.465, -8.956], [4.049, 1.369, -8.872], [1.7, 0.223, -8.879], [2.473, 4.439, -8.189], [0.04, 8.602, -8.087], [2.553, 1.38, -7.604], [4.985, 5.778, -7.537], [3.229, 3.012, -6.81], [0.985, 4.316, -6.785], [0.809, 1.353, -6.718], [3.25, 5.637, -6.733], [3.499, 8.613, -6.681], [0.753, 7.314, -6.689], [-0.006, 2.878, -5.921], [2.497, 7.193, -5.882], [4.984, 0.008, -5.282], [2.491, 4.303, -5.331], [1.733, 8.502, -4.472], [4.224, 1.58, -4.49], [1.517, 2.885, -4.487], [4.233, 4.187, -4.517], [1.735, 5.872, -4.495], [4.004, 7.192, -4.467], [2.492, 1.439, -3.657], [0.0, 5.755, -3.657], [0.0, 2.878, -3.064], [2.492, 7.194, -3.064], [0.757, 4.445, -2.24], [3.249, 2.75, -2.24], [0.979, 1.439, -2.24], [3.249, 0.128, -2.24], [0.757, 7.066, -2.24], [3.471, 5.755, -2.24], [2.492, 4.316, -1.417], [0.0, 0.0, -1.417], [2.492, 1.439, -0.823], [0.0, 5.755, -0.823], [4.228, 1.311, 0.0], [1.736, 3.006, 0.0], [4.005, 4.316, 0.0], [1.736, 5.627, 0.0], [4.228, 7.322, 0.0], [1.513, 8.633, 0.0], [0.0, 2.878, 0.823], [2.492, 7.194, 0.823], [2.492, 4.316, 1.417], [4.984, 8.633, 1.417], [3.249, 5.884, 2.24], [0.757, 4.188, 2.24], [3.471, 2.878, 2.24], [0.757, 1.567, 2.24], [3.249, 8.505, 2.24], [0.979, 7.194, 2.24], [0.0, 5.755, 3.064], [2.492, 1.439, 3.064], [0.0, 2.878, 3.657], [2.492, 7.194, 3.657], [1.748, 2.765, 4.495], [4.228, 4.436, 4.497], [1.511, 5.75, 4.477], [4.222, 7.057, 4.459], [1.727, 0.14, 4.462], [4.004, 1.444, 4.475], [2.495, 4.344, 5.344], [4.974, 8.614, 5.283], [-0.0, 5.766, 5.92], [2.487, 1.438, 5.893], [0.786, 7.323, 6.677], [0.738, 1.373, 6.694], [3.469, 0.018, 6.695], [0.97, 4.3, 6.755], [3.263, 5.617, 6.751], [3.228, 3.01, 6.809], [4.982, 2.895, 7.534], [2.484, 7.174, 7.721], [4.965, 0.057, 8.038], [2.516, 4.276, 8.223], [1.649, 8.544, 8.82], [4.019, 7.33, 8.906], [1.77, 5.793, 8.951], [4.208, 1.639, 9.012], [4.278, 4.312, 9.117], [1.555, 2.828, 9.161], [0.075, 6.016, 9.592], [2.487, 1.224, 9.694], [4.947, 2.936, 10.379], [0.694, 7.154, 11.053], [2.959, 0.61, 11.44], [0.604, 1.454, 11.489], [3.416, 3.18, 11.526], [0.8, 4.343, 11.608], [3.604, 6.207, 12.032], [4.553, 8.364, 12.245], [1.698, 6.063, 12.396], [2.099, 2.14, 12.73], [4.253, 4.342, 13.03], [2.332, 4.297, 13.304], [0.976, 7.541, 13.636], [3.428, 1.096, 13.898], [0.756, 3.201, 13.994], [3.526, 7.672, 13.983], [0.936, 1.094, 14.068], [0.757, 5.298, 14.074], [3.386, 3.092, 14.235], [3.398, 5.525, 14.354], [2.245, 8.648, 15.177], [4.701, 2.091, 15.261], [4.731, 6.632, 15.26], [2.11, 4.315, 15.337], [3.471, 3.258, 16.499], [0.938, 5.464, 16.494], [3.461, 7.612, 16.464], [1.029, 1.084, 16.479], [0.912, 3.209, 16.502], [3.47, 5.436, 16.484], [1.04, 7.623, 16.454], [3.44, 1.079, 16.471], [2.239, 2.172, 17.679], [4.707, 4.362, 17.678], [2.237, 6.53, 17.654], [4.739, 8.662, 17.657], [3.496, 1.112, 18.869], [0.993, 3.273, 18.863], [3.485, 5.45, 18.874], [1.004, 7.602, 18.877], [1.002, 1.108, 18.87], [3.482, 3.268, 18.87], [0.988, 5.445, 18.87], [3.486, 7.597, 18.868], [2.251, 8.681, 20.069], [4.745, 2.204, 20.054], [2.24, 4.35, 20.064], [4.732, 6.52, 20.065], [3.492, 7.61, 21.29], [1.053, 1.154, 21.27], [3.487, 3.267, 21.235], [0.977, 5.425, 21.263], [1.013, 7.606, 21.283], [3.48, 1.143, 21.267], [1.018, 3.265, 21.239], [3.485, 5.428, 21.26]]}}], "notes_on_the_results": {"notes": ["in cell 1 one or more of the contact's atoms have at least four O neighbours, as in their oxide, which the mixed layer's thickness can miss; the barrier is that of this reacted interface", "in cell 1 the two interfaces together hold much more O than the semiconductor's formula gives, as the search could add and remove atoms; a real contact with less O to draw on could have another barrier", "at electron barriers under 0.27 eV the Fermi level is inside r²SCAN's own conduction band, whose electrons may hold the barrier up", "a negative interface energy may mean that the two crystals gain by reacting, or may come from where a free chemical potential was put in its range. The barrier is that of the arrangements found, and another search could give a different one", "the search could add or remove atoms at the chemical potentials given, as if from a reservoir, and the interface energy includes what that gained; had the two crystals been their only source, with pure elements left over, the same cells would give −0.29 J/m², or less if those elements reacted in turn", "the learned potential has this contact's own cell up to 5% from r²SCAN's, so its choice of cells, and the strain energy that the interface energy rests on, are less sure"]}, "run_times": ["structure search with the learned potential PET-MAD (169 atoms): 1,207 s on 16 vCPUs (AMD EPYC).", "r²SCAN relaxation in our DFT code (169 atoms): 292 s on 16 vCPUs (Intel Xeon).", "r²SCAN single point in our DFT code (169 atoms): 1,195 s on 16 vCPUs (Intel Xeon)."]}